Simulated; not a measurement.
{"formula": "Y5Pt6", "space_group": "Cmmm", "property": "optical response and colour of a metal", "method": {"name": "r²SCAN", "program": "dft", "known_error": "In our tests on 21 metals, its reflectance near 633 nm missed the measured one by 4 percentage points in the median, but by 19 to 28 in copper, TiN and AuAl₂, and in an earlier test by 38 in VN."}, "notes": ["The spectrum is that of independent particles, without local fields or spin–orbit coupling. The free electrons' damping isn't calculated, but taken as 0.1 eV. The transitions between bands are smeared by 0.1 eV, and their lifetimes, which would smooth peaks and dips, are left out.", "A reflectance is a flat surface's at normal incidence, and the colour is that of its mirror reflection in daylight. They and ε are means over polarisations. The film is free-standing and has that mean ε, and the sunlight is AM1.5G. The sphere is far smaller than the wavelength, and a value for a range is a mean over photon energy. The dip is the lowest clear local minimum from 390 to 750 nm, and its place is only rough.", "The lowest plasmon is taken as the first energy at which ε₁ rises through zero with an ε₂ under 2, or under 5 if that zero is sharp. The strongest peak of energy loss can lie far higher. Over 8 eV ε₁ often grazes zero, so the plasmon can be many eV wide, and another zero could have counted. Its energy hasn't been tested against measurement."], "values": {"unscreened_plasma_energy_of_free_electrons_eV": 3.72, "least_unscreened_plasma_energy_over_polarisations_eV": 3.01, "polarisation_of_plasmon_and_onset": "along a", "lowest_plasmon_eV": 10.88, "interband_onset_eV": null, "reflectance_percent": {"450 nm": 50, "550 nm": 49, "633 nm": 42, "650 nm": 42}, "permittivity_at_633_nm": {"ε1": 6.7, "ε2": 14}, "dip_in_reflectance": {"wavelength_nm": 660, "reflectance_percent": 42}, "interband_ε2": {"0.5 eV": 43, "0.75 eV": 38, "1 eV": 27, "1.25 eV": 21, "1.5 eV": 17, "2 eV": 15, "3 eV": 16, "5 eV": 7.1}, "colour_CIELAB": {"L*": 75, "a*": -4, "b*": -2, "C*": 4}, "sunlight_absorbed_by_an_opaque_piece_percent": 46, "daylight_through_a_10_nm_film_percent": 25, "width_of_hyperbolic_range_eV": 0.0, "absorption_of_a_small_sphere_in_water_um2_per_um3": {"400 to 700 nm": 14, "700 to 1350 nm": 7.5}, "mean_interband_ε2_from_800_to_2500_nm": 28}, "structure": {"cell": {"a": 4.242, "b": 29.514, "c": 3.849}, "sites": [["Y", "2a", 0, 0, 0], ["Y", "4i", 0, 0.3815, 0], ["Y", "4j", 0, 0.1978, 0.5], ["Pt", "4i", 0, 0.2815, 0], ["Pt", "4j", 0, 0.1001, 0.5], ["Pt", "4j", 0, 0.4566, 0.5]], "relaxed_in": "r²SCAN", "starting_structure": "a guess, made by putting other elements into a known structure and scaling its cell"}, "ground_state": {"method": "r²SCAN", "program": "dft", "energy_above_hull_meV_per_atom": 48, "magnetic_order": "none"}, "notes_on_the_results": {"notes": ["The free electrons' plasma energy is 3.72 eV (4.4 along a, 3.0 along b and 3.6 along c). The plasmon is given for light polarised along a, where the crystal conducts best. That polarisation's ε₁ first rises through zero at 1.10 eV, but with an ε₂ of 23 that is too damped to count as a plasmon. The lowest zero that is sharp, or has little loss, is the plasmon at 10.88 eV.", "Up to 8 eV, the mean ε₂ of the transitions between bands has a local peak of 19 at 2.4 eV. For light polarised along a, the ε₂ of the transitions between bands is already over 1 at 0.3 eV, the lowest energy that is looked at, so no onset is given. A clear window, in which it stays under 1 just above the plasmon, is looked for only where the plasmon lies under 5 eV.", "At 633 nm, depending on the polarisation, it reflects 46% along a, 44% along b and 37% along c, a contrast of 9 points.", "Between 0.5 and 5 eV, a small sphere of it in water absorbs with its most prominent peak at 1.76 eV, where its cross-section for each volume is 12 μm² per μm³ and ε is 0.47 + 13i for the polarisation that absorbs most. By 5 eV that cross-section has risen further, to 73. The sphere's plasmon needs ε₁ near −3.5 and a small ε₂.", "From 2.52 eV to 3.52 eV, ε₁ is negative for one polarisation and positive for another, and that is the widest of several such stretches. But to count as hyperbolic it has to be larger in size than ε₂ in both, and no such range is 0.05 eV wide. Within that stretch it comes nearest at 2.68 eV, where ε is −1.5 + 20i along a, 0.54 + 14i along b and 4.2 + 17i along c."]}, "run_times": {"this_property": ["r²SCAN single point with independent-particle optics (11 atoms, 240 k-points, 207 bands, k·p interpolation between the k-points): 4.5 min on 4 vCPUs (Intel Xeon)."]}}